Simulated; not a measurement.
{"film": "amorphous Na₂Si₂O₅", "guest": "Y", "charge": "+3", "method": "Plane-wave PAW DFT in our DFT code, at Γ, in fixed periodic cells with one added atom of the guest. Many starts were proposed by a learned potential, and r²SCAN found every structure here, with a cutoff of 330 eV, coarse grids and a held total spin. Energies are single points at those structures, with a free spin and the program's search for lower electronic states, in r²SCAN, r²SCAN+rVV10 and PBEsol at 570 eV, and in HSE06 and DD-PBE0 at 510 eV. (The cutoffs are smooth, and the program's warnings quote their upper ends, 10% higher.) Another method may prefer another site, spin or path than r²SCAN's. DD-PBE0 is PBE0 with 1/ε∞ of exact exchange, here 0.44. A full shell with a wide gap was tested for a magnetic state only in r²SCAN. There is no spin–orbit coupling, and no thermal or zero-point term. A cell's highest filled and lowest empty Kohn–Sham levels are given where they lie at the guest, shifted for its images, which can put them outside the gap.", "cells": "The film is modelled by 6 periodic cells, with no surface, which were chosen from 8 for a low energy, a wide gap and few dangling bonds. First the learned potential PET-MAD-S 1.6 quenched them from the melt at a median rate of about 70 K/ps, with springs to keep hot anions from pairing. r²SCAN, in an earlier build of our DFT code, then aged each by keeping whichever of over 100 local disturbances lowered it, and r²SCAN+rVV10 relaxed it to zero stress. This record uses 2 of them.", "check_against_measurements": "This film and charge haven't been checked. In the method's main check, which it missed, singly charged ions' barriers in SiO₂ and As₂Se₃ were about a quarter too low. Six looser comparisons were from 56% too low to 31% too high, and four disputed or doubtful measurements were missed by factors of 2 to 9.", "known_errors": "Cells' barriers scatter by a median 21% of their mean. A missed chain leaves a barrier too high, and a missed site too low. Searched twice as hard from another seed, 11 barriers under 2.8 eV moved by a mean of 7% (37% at worst). Higher ones are usually too high: 11 moved by a mean of 12% (39% at worst), mostly downwards. The RPA, at r²SCAN's structures, differed from 113 full shells' barriers by a mean of 4%, and VASP's r²SCAN from 14 barriers by 1%. In cells four times as large, 9 barriers at charge +1 moved by a mean of 1.4%, and 3 other saddles weren't found again. Real films have rarer and deeper traps, and other defects, than a few small cells do.", "film_alone": {"atoms_in_a_cell": {"Na": 24, "O": 60, "Si": 24}, "density_g_per_cm3": 2.49, "r²SCAN_permittivity_at_Γ_as_a_median_of_three_cells": {"static": 5.92, "optical": 2.27}, "gap_at_Γ_eV": {"r²SCAN": 4.28, "r²SCAN+rVV10": 4.16, "PBEsol": 3.69, "HSE06": 5.36, "DD-PBE0": 8.0}}, "definitions": "A cell's barrier is the highest top on the lowest chain of hops found that takes the guest from its lowest site to a site at least 10 Å away, and counts from the lowest site. The search, in r²SCAN, pulled the guest from the low sites in many directions, ran elastic bands between some of them, converged the saddles that mattered, and relaxed to both sides of each. The other methods were run only at the first site and r²SCAN's one or two highest tops, so they can miss their own highest. It's that atom's own barrier, with no field and no other defect. The charge is the whole cell's, and the barrier has no correction for its images. The film's strain energy is that of its atoms as they stand, with the guest taken away, over the untouched film. Its lasting change compares the last site with the first, each emptied and relaxed. Two of the film's atoms count as bonded up to 0.33 Å over their covalent radii's sum, unless both are Si, Ge, B or P and they share two or more N, O or C neighbours. A bond is listed as broken or made only if their distance also changes by over 0.5 Å, and a metal's contacts with metals, Si or Ge aren't listed.", "this_charge's_mean_energy_over_the_stablest_at_mid-gap_eV": {"r²SCAN": 0.0, "HSE06": 0.0}, "mean_barrier_eV": {"r²SCAN": 3.0, "r²SCAN+rVV10": 3.0, "PBEsol": 2.85, "HSE06": 3.03, "DD-PBE0": 3.16}, "methods_spread_percent_of_r²SCAN's": 10, "methods_agree_on_the_cells'_order": true, "rates": {"about": "log₁₀ of the rate a second of such a move, from each method's mean barrier, with an assumed prefactor of 10¹³ a second, no field, and the film and the charge unchanged. An error of 0.2 eV is 1.5 powers of ten at 400 °C.", "100 °C": {"r²SCAN": -27.5, "r²SCAN+rVV10": -27.5, "PBEsol": -25.5, "HSE06": -27.9, "DD-PBE0": -29.7, "r²SCAN's_slowest_and_fastest_cells": [-30.0, -25.0]}, "400 °C": {"r²SCAN": -9.5, "r²SCAN+rVV10": -9.5, "PBEsol": -8.3, "HSE06": -9.7, "DD-PBE0": -10.7, "r²SCAN's_slowest_and_fastest_cells": [-10.9, -8.1]}}, "by_cell": {"cell 1": {"search": "1586 pulls (29 of them drawing together atoms of the film that had lost a bond) and 25 bands met 785 sites and 124 converged saddles, in 83,093 force calls, of which the last 14,820 gained little or nothing. It had gone on from a lower site that was found after it first ended.", "barrier_eV": {"r²SCAN": 2.82, "r²SCAN+rVV10": 2.8, "PBEsol": 2.68, "HSE06": 2.89, "DD-PBE0": 3.0}, "r²SCAN": {"lowest_site": {"film's_bonds_changed": {"broken": {"Na–O": 10, "Si–O": 1}, "made": {"Na–O": 8, "Si–O": 1}}, "neighbours_Å": "O 2.17, O 2.29, O 2.30, O 2.36, O 2.38, O 2.42", "guest's_Bader_charge_e": 2.3, "cell's_moment_μB": 0, "film's_strain_energy_eV": 6.58, "atoms_within_3.6_Å_of_the_guest_xyz": "O -0.22 2.01 -0.78; O 2.12 0.27 -0.83; O -0.23 -2.25 -0.41; O -2.11 -0.03 -1.07; O -1.77 0.53 1.49; O 1.49 -0.58 1.81; Si -2.85 0.47 0.26; Si 2.59 1.76 -1.22; Si 1.80 -2.13 1.90; Si 0.04 2.53 -2.29; Na 0.25 0.41 3.39; Na 1.30 -2.50 -2.07; Si -0.21 -3.46 0.63; Na -2.21 -2.27 -1.69"}, "highest_top": {"distance_from_the_lowest_site_Å": 4.5, "film's_bonds_changed_since_then": {"broken": {"Na–O": 26}, "made": {"Na–O": 28}}, "neighbours_Å": "O 2.17, O 2.17, O 2.20, O 2.37, O 2.41", "guest's_Bader_charge_e": 2.28, "cell's_moment_μB": 0, "film's_strain_energy_eV": 6.75, "atoms_within_3.6_Å_of_the_guest_xyz": "O 0.56 -2.00 -0.63; O 0.43 1.92 -0.92; O -1.53 -0.77 1.38; O 0.66 1.10 1.99; O -0.97 -0.68 -2.09; Si -0.27 -2.27 -2.01; Na -1.60 1.78 1.99; Na 0.39 -0.84 3.07; O -2.67 1.81 -0.21; Na -1.03 -3.00 0.78; Si 1.18 3.13 -0.18; Na 0.75 1.26 -3.04; Na -3.45 -0.55 -0.13; O 3.45 -0.59 0.71; Si 1.99 1.97 2.23"}, "hops": [{"top_eV": 2.18, "neighbours_at_the_top_Å": "O 2.12, O 2.15, O 2.17, O 2.51, O 2.57, O 2.72", "next_site_eV": 0.65, "neighbours_there_Å": "O 2.17, O 2.19, O 2.25, O 2.30, O 2.35, O 2.74", "guest_moves_Å": 0.5, "film's_largest_move_Å": 2.4, "lesser_sites_passed": 7}, {"top_eV": 1.7, "neighbours_at_the_top_Å": "O 2.14, O 2.21, O 2.22, O 2.56, O 2.75, O 2.92, O 3.09", "next_site_eV": 0.77, "neighbours_there_Å": "O 2.22, O 2.29, O 2.31, O 2.37, O 2.53, O 2.62, O 2.74", "guest_moves_Å": 2.0, "film's_largest_move_Å": 2.6}, {"top_eV": 1.95, "neighbours_at_the_top_Å": "O 2.09, O 2.19, O 2.24, O 2.28, O 2.99", "next_site_eV": 0.1, "neighbours_there_Å": "O 2.27, O 2.29, O 2.30, O 2.31, O 2.37, O 2.55", "guest_moves_Å": 0.3, "film's_largest_move_Å": 5.3, "lesser_sites_passed": 4}, {"top_eV": 2.82, "neighbours_at_the_top_Å": "O 2.17, O 2.17, O 2.20, O 2.37, O 2.41", "next_site_eV": 0.95, "neighbours_there_Å": "O 2.13, O 2.21, O 2.26, O 2.41, O 2.44, O 2.48", "guest_moves_Å": 4.7, "film's_largest_move_Å": 4.2, "lesser_sites_passed": 3}, {"top_eV": 2.41, "neighbours_at_the_top_Å": "O 2.18, O 2.26, O 2.27, O 2.38, O 2.53, O 2.63", "next_site_eV": 1.44, "neighbours_there_Å": "O 2.23, O 2.26, O 2.34, O 2.36, O 2.37, O 2.55, O 2.87", "guest_moves_Å": 2.7, "film's_largest_move_Å": 1.8, "lesser_sites_passed": 4}, {"top_eV": 2.1, "neighbours_at_the_top_Å": "O 2.14, O 2.18, O 2.23, O 2.25, O 2.61, O 2.89", "next_site_eV": 1.52, "neighbours_there_Å": "O 2.14, O 2.15, O 2.26, O 2.27, O 2.31", "guest_moves_Å": 3.2, "film's_largest_move_Å": 3.2, "lesser_sites_passed": 3}], "film's_bonds_changed_at_the_end": {"broken": {"Na–O": 40}, "made": {"Na–O": 45}}, "lasting_change_in_the_film_eV": 0.17}}, "cell 2": {"search": "824 pulls (17 of them drawing together atoms of the film that had lost a bond) and 25 bands met 449 sites and 67 converged saddles, in 50,495 force calls, of which the last 14,764 gained little or nothing.", "barrier_eV": {"r²SCAN": 3.19, "r²SCAN+rVV10": 3.2, "PBEsol": 3.02, "HSE06": 3.16, "DD-PBE0": 3.33}, "r²SCAN": {"lowest_site": {"film's_bonds_changed": {"broken": {"Na–O": 19, "Si–O": 1}, "made": {"Na–O": 16, "Si–O": 1}}, "neighbours_Å": "O 2.23, O 2.24, O 2.27, O 2.27, O 2.43, O 2.48", "guest's_Bader_charge_e": 2.31, "cell's_moment_μB": 0, "film's_strain_energy_eV": 7.03, "atoms_within_3.6_Å_of_the_guest_xyz": "O 1.56 -0.84 1.35; O -2.20 0.41 0.05; O -0.08 1.96 1.15; O -0.65 -2.15 0.32; O -0.15 1.14 -2.14; O 1.37 -0.92 -1.84; Si 0.81 0.14 -2.90; Na 1.58 -2.70 -0.29; Na -1.78 2.58 -0.94; Si -3.20 -0.67 -0.61; Na -2.47 1.73 1.89"}, "highest_top": {"distance_from_the_lowest_site_Å": 9.8, "film's_bonds_changed_since_then": {"broken": {"Na–O": 35}, "made": {"Na–O": 42}}, "neighbours_Å": "O 2.22, O 2.27, O 2.29, O 2.30, O 2.50, O 2.95, O 3.04", "guest's_Bader_charge_e": 2.31, "cell's_moment_μB": 0, "film's_strain_energy_eV": 7.3, "atoms_within_3.6_Å_of_the_guest_xyz": "O 1.28 1.45 1.09; O -1.73 1.35 0.62; O -1.44 -0.70 -1.64; O -0.87 -2.09 0.39; O 1.97 -0.30 -1.51; Si -2.05 -1.86 -0.71; O 2.71 -0.78 0.87; O 0.68 -1.25 2.68; Si 2.58 0.71 1.61; Si 3.07 -1.13 -0.70; Na 0.79 -2.38 -2.32; Na 1.65 -2.83 1.39"}, "hops": [{"top_eV": 2.78, "neighbours_at_the_top_Å": "O 2.08, O 2.10, O 2.12, O 2.82, O 2.84", "next_site_eV": 0.15, "neighbours_there_Å": "O 2.14, O 2.21, O 2.22, O 2.24, O 2.34, O 3.02", "guest_moves_Å": 3.3, "film's_largest_move_Å": 3.7, "lesser_sites_passed": 4}, {"top_eV": 3.15, "neighbours_at_the_top_Å": "O 2.13, O 2.15, O 2.33, O 2.37, O 2.40, O 2.73", "next_site_eV": 0.8, "neighbours_there_Å": "O 2.15, O 2.20, O 2.21, O 2.29, O 2.56, O 2.94", "guest_moves_Å": 2.5, "film's_largest_move_Å": 5.0, "lesser_sites_passed": 8}, {"top_eV": 2.04, "top_is": "the highest point of a pull or a band, as no saddle converged", "neighbours_at_the_top_Å": "O 2.16, O 2.18, O 2.29, O 2.36, O 2.65, O 2.84, O 3.11", "next_site_eV": 0.76, "neighbours_there_Å": "O 2.19, O 2.20, O 2.20, O 2.37, O 2.48, O 2.73", "guest_moves_Å": 0.3, "film's_largest_move_Å": 1.2}, {"top_eV": 2.13, "top_is": "the highest point of a pull or a band, as no saddle converged", "neighbours_at_the_top_Å": "O 2.10, O 2.16, O 2.22, O 2.37, O 2.59, O 3.00", "next_site_eV": 0.89, "neighbours_there_Å": "O 2.12, O 2.15, O 2.16, O 2.20, O 2.93", "guest_moves_Å": 2.8, "film's_largest_move_Å": 2.7}, {"top_eV": 2.5, "top_is": "the highest point of a pull or a band, as no saddle converged", "neighbours_at_the_top_Å": "O 2.11, O 2.14, O 2.19, O 2.58, O 2.87", "next_site_eV": 0.89, "neighbours_there_Å": "O 2.13, O 2.15, O 2.16, O 2.21, O 2.90", "guest_moves_Å": 0.0, "film's_largest_move_Å": 1.0}, {"top_eV": 3.19, "neighbours_at_the_top_Å": "O 2.22, O 2.27, O 2.29, O 2.30, O 2.50, O 2.95, O 3.04", "next_site_eV": 2.79, "neighbours_there_Å": "O 2.24, O 2.25, O 2.27, O 2.29, O 2.30, O 2.80", "guest_moves_Å": 5.4, "film's_largest_move_Å": 4.1, "lesser_sites_passed": 4}], "film's_bonds_changed_at_the_end": {"broken": {"Na–O": 35}, "made": {"Na–O": 40}}, "lasting_change_in_the_film_eV": -0.04}}}, "run_times": ["further relaxations at one charge, in r²SCAN at the searches' cutoff, in our DFT code, 2 runs (109 atoms): 60 to 68 s each on one H100.", "a stretch of the search for hops, in r²SCAN at the searches' cutoff, in our DFT code, 8 runs (109 atoms): 324 to 3,480 s each on one H100.", "searches for saddles and their ends with a learned potential, and not DFT, 6 runs (109 atoms): 373 to 894 s each on one shared H100.", "relaxations of the film with the guest taken out, in r²SCAN at the searches' cutoff, in our DFT code, 3 runs (108 atoms): 287 to 557 s each on 4 vCPUs (AMD EPYC 9755).", "single points in r²SCAN, with the search for lower states, in our DFT code, 9 runs (108 to 109 atoms): 95 to 696 s each on 8 vCPUs (AMD EPYC 9755).", "single points in r²SCAN, then r²SCAN+rVV10, then PBEsol, with the search for lower states, in our DFT code, 5 runs (109 atoms): 109 to 148 s each on 8 vCPUs (AMD EPYC 9755).", "single points in HSE06, then DD-PBE0, with the search for lower states, in our DFT code, 5 runs (109 atoms): 15 to 23 s each on one H100."]}